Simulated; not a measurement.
{"formula": "Rb2AgGaF6", "space_group": "Fm-3m", "property": "electric field gradients and quadrupole couplings", "method": {"name": "r²SCAN", "program": "dft", "known_error": "In our tests on 74 crystals, 83 quadrupole couplings of various elements lay typically 10% from the measured ones, and within 25% four times in five, though small ones can be far off."}, "notes": ["The gradients are for atoms at rest. Vzz is the tensor's principal value of largest size.", "The remaining notes are on the crystal's structure and ground state.", "r²SCAN puts Cu's and Ag's filled d levels too high, so such a compound's gap is typically 1 to 2 eV too narrow, and can close."], "structure": {"cell": {"a": 8.604}, "sites": [["Rb", "8c", 0.25, 0.25, 0.25], ["Ag", "4a", 0, 0, 0], ["Ga", "4b", 0.5, 0.5, 0.5], ["F", "24e", 0.2794, 0, 0]], "relaxed_in": "r²SCAN", "starting_structure": "a calculated one from the Materials Project"}, "values": {"sites": {"Rb": {"Vzz_1e21_V_per_m2": 0.0}, "Ag": {"Vzz_1e21_V_per_m2": 0.0}, "Ga": {"Vzz_1e21_V_per_m2": 0.0}, "F": {"Vzz_1e21_V_per_m2": 10.1, "asymmetry": 0.0, "Vzz_axis": "along ⟨100⟩ (towards a neighbouring Ga)"}}}, "ground_state": {"method": "r²SCAN", "program": "dft", "energy_above_hull_meV_per_atom": 0, "magnetic_order": "none"}, "notes_on_the_results": {"notes": ["Among the atoms of F, Vzz lies along 3 different directions.", "By Löwdin's projections, F's p orbital along the axis of Vzz holds 1.81 electrons, and the two across it 1.95 each on average. These counts move charge from anions to cations, so they compare only between sites with like neighbours, and to about 0.03 electron. In our tests an imbalance of under 0.2 electron followed the gradient poorly."]}, "run_times": {"this_property": ["r²SCAN single point with electric field gradients (10 atoms, 6×6×6 k-mesh): 6 s on 4 vCPUs (Intel Xeon).", "r²SCAN single point (10 atoms, 6×6×6 k-mesh): 8 s on 4 vCPUs (Intel Xeon).", "Together these used 56 vCPU-seconds."]}}